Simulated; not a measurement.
{"formula": "CsNaTl2Cl4", "space_group": "Imma", "property": "relaxed structure and formation energy", "method": {"name": "r²SCAN+rVV10", "program": "our DFT code"}, "notes": ["A learned potential took the relaxation's first steps, and DFT finished it. No distortion of lower symmetry was looked for, except any that an order of spins or orbitals brings, so the crystal may be unstable against one.", "The values with spin–orbit coupling rest on a further run, with no atom moved. All the others leave it out. In our tests on six compounds, our DFT code and VASP differed by 0.01 eV per atom on average in the coupling's effect on the formation energy.", "The hull is built from a list of measured and predicted phases of these elements, in the same method. Most of those were relaxed by a learned potential and then loosely by DFT, which in a few left the potential's cell as it was.", "Without spin–orbit coupling, which lowers free atoms of Tl, Pb, Bi and Po, the cohesive energy is too high.", "A label such as Tl1 counts that element's sites, in the structure's order.", "The formation energy is relative to bcc Cs, bcc Na, hcp Tl and Cl₂ molecules.", "Our list of phases has no other structure of this formula, so none was compared.", "Without spin–orbit coupling, the gap in r²SCAN+rVV10 of a halide of Tl or Pb is typically about 10% too narrow.", "With spin–orbit coupling a gap in r²SCAN+rVV10 is usually too narrow, so it needn't be nearer the real one than the gap without."], "values": {"formation_energy_eV_per_atom": -1.635, "energy_above_hull_meV_per_atom": 94, "cohesive_energy_eV_per_atom": 3.12, "band_gap_eV": 3.26, "gap_is_direct": false, "least_direct_gap_eV": 3.39, "density_g_per_cm3": 4.54, "volume_Å3_per_atom": 32.31, "magnetic_order": "none", "formation_energy_with_spin_orbit_eV_per_atom": -1.59, "band_gap_with_spin_orbit_eV": 2.95, "least_direct_gap_with_spin_orbit_eV": 3.06, "dimensions_of_bonding": 3, "is_polar": false, "nearest_neighbours_Å": {"Na–Cl": 2.89, "Tl–Cl": 3.11, "Cs–Cl": 3.28}, "neighbours": {"Cs": "6 Cl (2 at 3.28 and 4 at 3.29 Å) [CsCl₆ octahedron, angles 83 to 97°]", "Na": "6 Cl (2 at 2.89 and 4 at 3.08 Å) [NaCl₆ octahedron, angles 87 to 93°]", "Tl1": "6 Cl (4 at 3.29 and 2 at 3.50 Å) [TlCl₆ octahedron, angles 86 to 94°]", "Tl2": "6 Cl at 3.11 Å [TlCl₆ octahedron, angles 82 to 98°]", "Cl1": "1 Na at 2.89 Å, 3 Tl (2 at 3.11 and 1 at 3.50 Å) and 2 Cs at 3.29 Å", "Cl2": "2 Na at 3.08 Å, 3 Tl (1 at 3.11 and 2 at 3.29 Å) and 1 Cs at 3.28 Å"}, "lowest_mixture_of_other_formulas": [{"formula": "TlCl", "space_group": "Pm-3m", "share_of_atoms": 0.5, "formation_energy_eV_per_atom": -1.214, "structure_is_from": "the Materials Project"}, {"formula": "CsCl", "space_group": "Pm-3m", "share_of_atoms": 0.25, "formation_energy_eV_per_atom": -2.341, "structure_is_from": "the Materials Project"}, {"formula": "NaCl", "space_group": "Fm-3m", "share_of_atoms": 0.25, "formation_energy_eV_per_atom": -2.147, "structure_is_from": "the Materials Project"}], "energy_above_that_mixture_meV_per_atom": 94}, "structure": {"cell": {"a": 9.04, "b": 8.959, "c": 12.765}, "sites": [["Cs", "4c", 0.25, 0.25, 0.25], ["Na", "4a", 0, 0, 0], ["Tl", "4b", 0, 0, 0.5], ["Tl", "4d", 0.25, 0.25, 0.75], ["Cl", "8h", 0, 0.0144, 0.7737], ["Cl", "8i", 0.2334, 0.25, 0.9936]], "relaxed_in": "r²SCAN+rVV10", "before_relaxation": {"source": "a calculated one from the Alexandria database", "space_group": "Imma", "cell": {"a": 9.2, "b": 9.211, "c": 13.049}, "sites": [["Cs", "4c", 0.25, 0.25, 0.25], ["Na", "4a", 0, 0, 0], ["Tl", "4b", 0, 0, 0.5], ["Tl", "4d", 0.25, 0.25, 0.75], ["Cl", "8h", 0, 0.0129, 0.7775], ["Cl", "8i", 0.2423, 0.25, 0.9941]]}}, "notes_on_the_results": {"notes": ["Through its 6 Cl, Na shares edges with 2 Na and 6 Tl, and corners with 6 Tl. Through its 6 Cl, Tl1 shares edges with 2 Na and 6 Tl, and corners with 6 Na. Through its 6 Cl, Tl2 shares edges with 4 Na and 6 Tl. That count leaves out Cs.", "No moments survive from a start with parallel spins.", "The band gap is indirect, from the zone-boundary point k = (0, 0.5, 0.5) to Γ. The least direct gap lies at the zone-boundary point k = (0, 0.5, 0.5). Here k is in the reciprocal axes of the conventional cell."], "on_the_method": {"known_error": "On compounds with a large volume per atom in our tests, it missed measured formation enthalpies by 0.06 eV per atom and volumes by 1.7% on average. Its competing phases and elements may have used any of our builds. Put on one zero, their energies agreed within 0.13 meV per atom in nine of ten, but about one magnetic run in fifty ended in another state."}}, "run_times": {"relaxation_and_ground_state": ["The learned potential PET-MAD, first guess at the structure, which DFT may not use (16 atoms): 20 s on 4 vCPUs (AMD EPYC).", "Our DFT code, r²SCAN+rVV10 single point, 2 runs (16 atoms, 16 k-points): 10 s and 27 s (spin-polarised) on 4 vCPUs (Intel Xeon).", "Our DFT code, r²SCAN+rVV10 relaxation, 2 runs (16 atoms): 11 s (72 k-points, 2 steps) and 14 s (16 k-points, 7 steps) on 16 vCPUs (Intel Xeon).", "Our DFT code, r²SCAN+rVV10 single point with band energies, 2 runs (16 atoms, 16 k-points): 12 s (bands at 56 k-points) and 17 s (bands at 38 k-points) on 16 vCPUs (Intel Xeon).", "Our DFT code, r²SCAN+rVV10+SOC single point with band energies, 2 runs (16 atoms, 16 k-points): 12 s (bands at 8 k-points) and 16 s (with a search for the band edges over many further k-points) on 16 vCPUs (Intel Xeon).", "Together these used 26 vCPU-minutes."]}}